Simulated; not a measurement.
{"formula": "Y5Pa2O12", "space_group": "C2/m", "property": "band gap", "method": {"name": "HSE06, without phonons or spin–orbit coupling", "program": "dft", "known_error": "We have no test on such magnets, and in our tests on four magnetic dioxides of actinides HSE06 missed the measured gap by 0.3 eV on average."}, "notes": ["HSE06's band edges were sought on its k-mesh, at points where the ground state's bands lie at or near their edges, and where its own levels pointed to a narrower gap. So a place that symmetry doesn't fix is usually taken from those bands, and is only rough.", "Spin–orbit coupling, which is left out, splits a partly filled f shell, and may change this gap markedly.", "Coordinates of k are in the reciprocal axes of the conventional cell.", "The remaining notes are on the crystal's structure and ground state.", "Few compounds of Pa have been made, so a missing competing phase is likelier than usual.", "A partly filled 5f shell has several states in r²SCAN, and a calculation can end in one that is up to 0.1 eV per atom above the lowest, with another gap and another ranking of the magnetic orders.", "r²SCAN puts the filled 5f levels of protactinium too high and the empty ones too low, so the real gap may be much wider than r²SCAN's, as it was by 1.5 to 2 eV in our tests of three dioxides.", "r²SCAN can choose the wrong magnetic order, or give one to a crystal that really has none."], "caution": "The crystal's structure or ground state is in some doubt; see the notes after the results.", "values": {"band_gap_eV": 1.67, "gap_type": "direct", "valence_top_at": "near k = (0.06, 0.43, −0.05)", "conduction_bottom_at": "near k = (0.06, 0.43, −0.05)", "least_direct_gap_eV": 1.67, "band_gap_with_spin_orbit_eV": null, "sizes_of_the_largest_moments_within_atomic_spheres_μB": {"Pa": 0.29}}, "structure": {"cell": {"a": 12.413, "b": 6.18, "c": 7.778, "beta": 107.82}, "sites": [["Y", "2a", 0, 0, 0], ["Y", "4i", 0.2944, 0, 0.1353], ["Y", "4i", 0.3118, 0, 0.7083], ["Pa", "4h", 0, 0.2276, 0.5], ["O", "4i", 0.0218, 0, 0.2901], ["O", "4i", 0.4925, 0, 0.6842], ["O", "8j", 0.1514, 0.2554, 0.0586], ["O", "8j", 0.1773, 0.2631, 0.6151]], "relaxed_in": "r²SCAN", "starting_structure": "a guess, made by putting other elements into a known structure and scaling its cell"}, "ground_state": {"method": "r²SCAN", "program": "dft", "energy_above_hull_meV_per_atom": 240, "band_gap_eV": 0.92, "band_gap_with_spin_orbit_eV": 0.8, "magnetic_order": "ferromagnetic", "kind_of_order_is_decided_in_this_method": false}, "notes_on_the_results": {"notes": ["Both edges belong to the majority spin.", "The conduction bands are as low at the zone-boundary point k = (0.5, 0.5, 0), to within 0.01 eV.", "HSE06 with spin–orbit coupling isn't set up here for magnets. The change that the coupling makes in r²SCAN would leave a gap of 1.55 eV, but what it does to this partly filled shell there needn't hold in HSE06.", "The remaining notes are on the crystal's structure and ground state.", "The ground state's moments on protactinium are the spins alone, without the orbital moments that spin–orbit coupling brings. The real moments on protactinium, and their order, may be quite different, or they may vanish.", "The magnetic order is undecided, since the lowest states are too close to rank with confidence."]}, "run_times": {"this_property": ["HSE06 single point with band energies (19 atoms, 30 k-points, bands at 7 k-points, spin-polarised): 4.5 min on 16 vCPUs (Intel Xeon).", "PBEsol+U single point (19 atoms, 15 k-points, spin-polarised): 12 s on 4 vCPUs (Intel Xeon).", "HSE06 single point (19 atoms, 30 k-points, spin-polarised): 2.4 min on 16 vCPUs (Intel Xeon).", "Together these used 1.8 vCPU-hours."]}}